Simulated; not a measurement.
{"formula": "Pd6CuSn", "space_group": "P4/mmm", "property": "optical response and colour of a metal", "method": {"name": "r²SCAN", "program": "dft", "known_error": "In our tests on 21 metals, its reflectance near 633 nm missed the measured one by 4 percentage points in the median, but by 19 to 28 in copper, TiN and AuAl₂, and in an earlier test by 38 in VN."}, "notes": ["The spectrum is that of independent particles, without local fields or spin–orbit coupling. The free electrons' damping isn't calculated, but taken as 0.1 eV. The transitions between bands are smeared by 0.1 eV, and their lifetimes, which would smooth peaks and dips, are left out.", "A reflectance is a flat surface's at normal incidence, and the colour is that of its mirror reflection in daylight. They and ε are means over polarisations. The film is free-standing and has that mean ε, and the sunlight is AM1.5G. The sphere is far smaller than the wavelength, and a value for a range is a mean over photon energy.", "The lowest plasmon is taken as the first energy at which ε₁ rises through zero with an ε₂ under 2, or under 5 if that zero is sharp."], "values": {"unscreened_plasma_energy_of_free_electrons_eV": 4.97, "least_unscreened_plasma_energy_over_polarisations_eV": 4.8, "polarisation_of_plasmon_and_onset": "none, as they are those of the mean ε", "lowest_plasmon_eV": null, "interband_onset_eV": null, "reflectance_percent": {"450 nm": 56, "550 nm": 62, "633 nm": 62, "650 nm": 63}, "permittivity_at_633_nm": {"ε1": -7.4, "ε2": 21}, "interband_ε2": {"0.5 eV": 92, "0.75 eV": 51, "1 eV": 30, "1.25 eV": 24, "1.5 eV": 22, "2 eV": 21, "3 eV": 11, "5 eV": 7.1}, "plasmonic_quality_−ε1/ε2_at_633_nm": 0.35, "colour_CIELAB": {"L*": 83, "a*": -1, "b*": 5, "C*": 5}, "sunlight_absorbed_by_an_opaque_piece_percent": 34, "daylight_through_a_10_nm_film_percent": 24, "width_of_hyperbolic_range_eV": 0.0, "absorption_of_a_small_sphere_in_water_um2_per_um3": {"400 to 700 nm": 18, "700 to 1350 nm": 5.0}, "mean_interband_ε2_from_800_to_2500_nm": 39}, "structure": {"cell": {"a": 4.004, "c": 7.533}, "sites": [["Pd", "1a", 0, 0, 0], ["Pd", "1b", 0, 0, 0.5], ["Pd", "4i", 0, 0.5, 0.2418], ["Cu", "1c", 0.5, 0.5, 0], ["Sn", "1d", 0.5, 0.5, 0.5]], "relaxed_in": "r²SCAN", "starting_structure": "a calculated one from the Alexandria database"}, "ground_state": {"method": "r²SCAN", "program": "dft", "energy_above_hull_meV_per_atom": 42, "magnetic_order": "none"}, "notes_on_the_results": {"notes": ["The free electrons' plasma energy is 4.97 eV (4.8 across c and 5.3 along c). The mean ε₁ first rises through zero at 7.25 eV, but with an ε₂ of 3.2 that is too damped to count as a plasmon. With such a loss a zero counts only if its width is under a fifth of its energy, and this one's width is more than that energy. The mean ε has no plasmon up to 24 eV.", "The mean ε₂ of the transitions between bands is already over 1 at 0.3 eV, the lowest energy that is looked at, so no onset is given.", "At 633 nm, depending on the polarisation, it reflects 62% across c and 64% along c, a contrast of 2 points.", "The absorption of a small sphere of it in water has no strong, clear peak between 0.5 and 5 eV, but rises to 68 μm² per μm³ by 5 eV. The sphere's plasmon needs ε₁ near −3.5 and a small ε₂.", "From 7.21 eV to 7.33 eV, ε₁ is negative for one polarisation and positive for another. But to count as hyperbolic it has to be larger in size than ε₂ in both, and no such range is 0.05 eV wide. Within that stretch it comes nearest at 7.27 eV, where ε is 0.04 + 3.2i across c and −0.04 + 3.2i along c."]}, "run_times": {"this_property": ["r²SCAN single point with independent-particle optics (8 atoms, 486 k-points, 140 bands, k·p interpolation between the k-points): 65 s on 4 vCPUs (AMD EPYC)."]}}